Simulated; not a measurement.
{"formula": "LaHf2Zn9", "space_group": "R-3m", "property": "Bader charges", "method": {"name": "r²SCAN, with Bader's analysis of the density", "program": "our DFT code", "known_error": "In our tests on over 100 crystals, our DFT code's and VASP's mean charges of an element differed by 0.01 e in the median, and by about 0.3 e at most, in perchlorates, where our DFT code's match a calculation with all the electrons."}, "notes": ["Sites are numbered by element in the order of the structure's list, and are given only where an element's atoms differ by 0.05 e or more.", "A Bader charge is not an oxidation state: in a salt it's usually smaller, and in an alloy it also counts how the atoms share the space.", "Our own script averages the atoms' charges, and gives any maximum of the density on a bond between two like atoms of a non-metal or metalloid to those atoms.", "Electrons between the atoms, as in an electride, count as an atom's unless the density has a maximum there.", "The values leave out spin–orbit coupling.", "The remaining notes are on the crystal's structure and ground state.", "r²SCAN can give a metal moments that are too large, or that the real one lacks, and can choose the wrong order."], "structure": {"cell": {"a": 5.265, "c": 25.238}, "sites": [["La", "3a", 0, 0, 0], ["Hf", "6c", 0, 0, 0.1455], ["Zn", "3b", 0, 0, 0.5], ["Zn", "6c", 0, 0, 0.3356], ["Zn", "18h", 0.1628, 0.8372, 0.2468]], "relaxed_in": "r²SCAN", "starting_structure": "a calculated one from the Alexandria database"}, "values": {"mean_charges_e": {"La": 1.33, "Hf": 1.18, "Zn": -0.41}, "charges_of_unlike_sites_e": {"Zn1": -0.39, "Zn2": -0.28, "Zn3": -0.46}, "mean_basin_volumes_Å3": {"La": 21.7, "Hf": 17.2, "Zn": 16.2}}, "ground_state": {"method": "r²SCAN", "program": "our DFT code", "energy_above_hull_meV_per_atom": 10, "magnetic_order": "ferromagnetic"}, "run_times": {"this_property": ["Our DFT code, r²SCAN single point with Bader charges (12 atoms, 1,024 k-points, spin-polarised): 63 s on 16 vCPUs (AMD EPYC)."]}}